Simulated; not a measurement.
{"formula": "NaCu6InO8", "space_group": "Pm-3", "property": "effective masses", "method": {"name": "r²SCAN without spin–orbit coupling or phonons, as the bare bands' conductivity masses, averaged over each edge's carriers at 300 K", "program": "The DFT code and BoltzTraP2 26.3.1", "known_error": "We have no test on magnets, whose masses depend strongly on the functional."}, "notes": ["The distance to the next band is the least at one k-point, among the states within 0.1 eV of the edge.", "The masses are averaged over magnetic domains.", "Spin–orbit coupling on its heavy atoms can change the masses markedly.", "The moments are held in their order, which a real crystal may have lost at 300 K. Another order, even of nearly the same energy, can halve or double a heavy mass.", "The remaining notes are on the crystal's structure and ground state.", "r²SCAN can choose the wrong magnetic order, or give one to a crystal that really has none."], "caution": "Some of these results are doubtful; see the notes after them.", "values": {"electron_mass_mₑ": 1.7, "electron_density_of_states_mass_mₑ": 2.9, "effective_density_of_conduction_states_at_300_K_per_cm3": 1.2e+20, "distance_to_the_next_conduction_band_of_its_spin_eV": 0.01, "hole_mass_mₑ": 2.4, "hole_density_of_states_mass_mₑ": 3.4, "effective_density_of_valence_states_at_300_K_per_cm3": 1.5e+20, "distance_to_the_next_valence_band_of_its_spin_eV": 0.09}, "structure": {"cell": {"a": 5.499}, "sites": [["Na", "1a", 0, 0, 0], ["Cu", "6f", 0.2454, 0, 0.5], ["In", "1b", 0.5, 0.5, 0.5], ["O", "8i", 0.258, 0.258, 0.258]], "relaxed_in": "r²SCAN", "starting_structure": "a calculated one, made by putting other elements into a structure from the Materials Project or the Crystallography Open Database and relaxing it with the learned potential PET-OMat"}, "ground_state": {"method": "r²SCAN", "program": "dft", "energy_above_hull_meV_per_atom": 58, "magnetic_order": "antiferromagnetic"}, "notes_on_the_results": {"notes": ["The gap of these bands, 0.23 eV, is well under HSE06's, 2.49, but HSE06 can overstate the gaps of such compounds, so either may be the nearer.", "The magnetic cell is twice as large as the crystal's primitive cell. That folds the bands, so the next band can be the same one, brought from another wavevector.", "The remaining notes are on the crystal's structure and ground state.", "In its magnetic order, a distortion strains the crystal by up to 0.3% and shifts atoms by up to 0.05 Å, which is averaged out in the structure that is given.", "Without a U, the gap in r²SCAN of a compound with moments on an open d shell can be several times too narrow."]}, "run_times": {"this_property": ["r²SCAN single point with band energies, 9 runs (32 atoms, 120 k-points, spin-polarised): from 35 s (bands at 1 k-point) to 2.2 min (bands at 255 k-points) on 16 vCPUs (Intel Xeon), summing to 15 min.", "BoltzTraP2, band interpolation and Boltzmann transport (32 atoms, 14 bands, 564 irreducible k-points): 8 s on 4 vCPUs (AMD EPYC).", "Together these used 4.0 vCPU-hours."]}}